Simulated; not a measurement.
{"formula": "Co3Ni13", "space_group": "Amm2", "property": "orbital make-up of the electronic states", "method": {"name": "r²SCAN, with Löwdin's projections of the states", "program": "our DFT code", "known_error": "In our tests on 61 crystals, our DFT code and VASP agreed within 0.05 eV on a centre and 1 point on a share nine times in ten, but another choice of orbitals often changes a share by 10 to 60% of itself, and typically moves a centre by 0.1 eV, or by 0.3 for an early metal's d and 0.7 for a metal's p."}, "notes": ["Our DFT code projects the states on free atoms' orbitals, made orthogonal by Löwdin's method, and our own script averages over energy, so counts and shares are approximate.", "A shell's centre is the mean energy of the middle 80% of its filled states, over all its element's atoms, and its marks are the means around their 10% and 90% points. Its count includes its share of the bonds, so a formally empty shell has one too.", "Energies are from the Fermi level, and states are counted down to −12 eV. A shell may have gaps between its marks, so its centre is a mean and needn't be a level. Weight in a distant band can pull a mark far out, and the centre too.", "Densities of states are of both spins, and are converged to about 5%, except beside narrow peaks and in dips. Those at the Fermi level are averaged over about 0.1 eV, so beside a steep edge they take in its tail.", "The rest of the states lies in shells that aren't named, such as most elements' outer s, or in no orbital, as between the atoms. Most metals' empty p shells aren't projected on, so their neighbours' counts and shares take in part of that weight.", "The remaining notes are on the crystal's structure and ground state.", "r²SCAN puts the magnetic metals Cr, Fe and Co too low in energy beside many of their compounds, so one that has been made can seem unstable, most of all where that element is among its competing phases.", "r²SCAN can give a metal moments that are too large, or that the real one lacks, and can choose the wrong order."], "values": {"filled_shells": {"Co 3d": {"electrons_per_atom": 7.7, "centre_eV": -3.11, "lower_mark_eV": -5.2, "upper_mark_eV": -1.0}, "Ni 3d": {"electrons_per_atom": 8.8, "centre_eV": -2.43, "lower_mark_eV": -4.4, "upper_mark_eV": -0.8}}, "states_at_the_fermi_level_per_eV_per_atom": 1.31, "mean_states_per_eV_per_atom_in_ranges_from_the_fermi_level": {"−1.5 to 0 eV": 1.59, "−0.3 to 0 eV": 1.15, "0 to 0.3 eV": 1.39, "0 to 1.5 eV": 0.81}, "shares_at_the_fermi_level_percent": {"Ni 3d": 78, "Co 3d": 15, "the rest": 7}, "states_at_the_fermi_level_per_eV_per_atom_of_its_element": {"Co 3d": 1.04, "Ni 3d": 1.26}}, "structure": {"cell": {"a": 4.92, "b": 8.053, "c": 8.525}, "sites": [["Co", "2a", 0, 0, 0], ["Co", "4c", 0.2481, 0, 0.2486], ["Ni", "2a", 0, 0, 0.4986], ["Ni", "2b", 0.5, 0, 0.0008], ["Ni", "2b", 0.5, 0, 0.4982], ["Ni", "4c", 0.2496, 0, 0.7499], ["Ni", "4d", 0, 0.2487, 0.3342], ["Ni", "4e", 0.5, 0.248, 0.333], ["Ni", "8f", 0.2507, 0.2484, 0.0835]], "relaxed_in": "r²SCAN", "starting_structure": "a calculated one from the Alexandria database"}, "ground_state": {"method": "r²SCAN", "program": "our DFT code", "energy_above_hull_meV_per_atom": 38, "magnetic_order": "ferromagnetic"}, "notes_on_the_results": {"notes": ["Within 1.5 eV of the Fermi level the density of states, per eV and atom and averaged over about 0.1 eV, is highest (3.13) at −1.30 eV. Within 1.5 eV of the Fermi level it is lowest (0.31) at the upper end of that range."]}, "run_times": {"this_property": ["Our DFT code, r²SCAN single point with density of states (16 atoms, 252 k-points, 1,694-point k-mesh for the density of states, spin-polarised): 5.0 min on 16 vCPUs (AMD EPYC)."]}}